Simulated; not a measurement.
{"formula": "Cu2ZnO3", "space_group": "Pmmn", "property": "effective masses", "method": {"name": "r²SCAN without spin–orbit coupling or phonons, as the bare bands' conductivity masses, averaged over each edge's carriers at 300 K", "program": "The DFT code and BoltzTraP2 26.3.1", "known_error": "We have no test on magnets or on bands as narrow as its electrons', whose masses depend strongly on the functional, and whose real carriers often hop as small polarons."}, "notes": ["A carrier's mass is the harmonic mean over directions.", "The distance to the next band is the least at one k-point, among the states within 0.1 eV of the edge.", "The masses are averaged over magnetic domains.", "The moments are held in their order, which a real crystal may have lost at 300 K. Another order, even of nearly the same energy, can halve or double a heavy mass.", "The remaining notes are on the crystal's structure and ground state.", "r²SCAN can choose the wrong magnetic order, or give one to a crystal that really has none."], "caution": "Some of these results are doubtful; see the notes after them.", "values": {"electron_mass_mₑ": 3.8, "electron_masses_by_direction_mₑ": {"along a": 1.6, "along b": 8.6, "along c": 22}, "electron_density_of_states_mass_mₑ": 8.6, "effective_density_of_conduction_states_at_300_K_per_cm3": 6.4e+20, "distance_to_the_next_conduction_band_of_its_spin_eV": 0.0, "hole_mass_mₑ": 1.6, "hole_masses_by_direction_mₑ": {"along a": 0.6, "along b": 8.3, "along c": 19}, "hole_density_of_states_mass_mₑ": 5.3, "effective_density_of_valence_states_at_300_K_per_cm3": 3.1e+20, "distance_to_the_next_valence_band_of_its_spin_eV": 0.0}, "structure": {"origin_choice": 2, "cell": {"a": 3.912, "b": 9.52, "c": 3.298}, "sites": [["Cu", "4e", 0.25, 0.5858, 0.1786], ["Zn", "2a", 0.25, 0.25, 0.3239], ["O", "2b", 0.25, 0.75, 0.5166], ["O", "4e", 0.25, 0.0916, 0.8876]], "relaxed_in": "r²SCAN", "starting_structure": "a calculated one from the Open Quantum Materials Database"}, "ground_state": {"method": "r²SCAN", "program": "dft", "energy_above_hull_meV_per_atom": 65, "magnetic_order": "antiferromagnetic"}, "notes_on_the_results": {"notes": ["The gap of these bands, 1.27 eV, is well under HSE06's, 3.33, but HSE06 can overstate the gaps of such compounds, so either may be the nearer.", "The magnetic cell is twice as large as the crystal's primitive cell. That folds the bands, so the next band can be the same one, brought from another wavevector.", "The remaining notes are on the crystal's structure and ground state.", "Without a U, the gap in r²SCAN of a compound with moments on an open d shell can be several times too narrow."]}, "run_times": {"this_property": ["r²SCAN single point with band energies, 7 runs (24 atoms, 144 k-points, spin-polarised): from 15 s (bands at 2 k-points) to 78 s (bands at 320 k-points) on 16 vCPUs, summing to 4.7 min.", "BoltzTraP2, band interpolation and Boltzmann transport (24 atoms, 16 bands, 636 irreducible k-points): 43 s on 4 vCPUs (AMD EPYC).", "Together these used 78 vCPU-minutes."]}}